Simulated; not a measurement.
{"formula": "Ba3AgUS6", "space_group": "R-3c", "property": "surface energy and band edges", "of": {"face": "(0 1 -1 2)", "termination": "half a plane of BaAg, with S at 0.70 Å beneath it as cut"}, "method": {"name": "r²SCAN+rVV10 on a slab, with HSE06 for the band edges that are marked so", "program": "dft", "known_error": "Magnets with a gap are untested, and on ten faces of other crystals ionisation energies were on average 0.8 eV too low in r²SCAN and 0.4 eV off in HSE06, and up to 1.7 and 1.1 too low."}, "notes": ["The slab was started in the crystal's magnetic order, and no other was tried at the face.", "Its f electrons can settle in other orbitals than the crystal's, which isn't checked directly. In our tests that moved a metal's surface energy by about 0.1 J/m², and made an oxide's far too high.", "The band edges are the crystal's own, and leave out the face's states in the gap.", "The moments are sizes, for each element's outermost atoms, however deep those lie. Each is within a sphere whose radius is about 0.4 of its atom's shortest bond, so a change in that bond at the face changes the value by that alone.", "The cut leaves half of one plane on each side, and a face that ends in a whole plane can have very different values.", "The cut breaks 11.7 Ba–S (3.15 to 3.40 Å) and 5.8 Ag–S (2.87 Å) bonds per nm², besides 1.9 Ag–U (3.47 Å) contacts, for the two new faces together.", "The slab's atoms weren't shaken in DFT, so any distortion that orders the orbitals at the face may have been missed. In our tests with a U on six faces whose ions have a choice of orbitals, shaking lowered two surface energies, by 12 and 23%.", "The slab is bare and stoichiometric. A learned potential (PET-OMat) chose its cut and starting positions, from which r²SCAN+rVV10 relaxed it, with its middle held. A reconstruction may have been missed.", "The remaining notes are on the crystal's structure and ground state.", "A partly filled 5f shell has several states in r²SCAN, and a calculation can end in one that is up to 0.1 eV per atom above the lowest, with another gap and another ranking of the magnetic orders.", "The ground state's moments on uranium are the spins alone, without the orbital moments that spin–orbit coupling brings. The real moments on uranium, and their order, may be quite different, or they may vanish.", "r²SCAN puts the filled 5f levels of uranium too high and the empty ones too low, so the real gap may be much wider than r²SCAN's.", "With spin–orbit coupling a gap in r²SCAN+rVV10 is usually too narrow, so it needn't be nearer the real one than the gap without.", "r²SCAN+rVV10 can choose the wrong magnetic order, or give one to a crystal that really has none."], "caution": "Some of these results are doubtful; see the notes after them.", "structure": {"cell": {"a": 12.209, "c": 13.889}, "sites": [["Ag", "6a", 0, 0, 0.25], ["Ba", "18e", 0.374, 0, 0.25], ["U", "6b", 0, 0, 0], ["S", "36f", 0.0263, 0.1848, 0.3895]], "relaxed_in": "r²SCAN+rVV10", "starting_structure": "a calculated one from the Materials Project", "slab": {"atoms": 88, "thickness_A": 23.2, "surface_cell": {"a": 8.43, "b": 12.21, "gamma": 90.0}}}, "values": {"surface_energy_J_per_m2": 0.68, "ionisation_energy_eV": 3.73, "electron_affinity_eV": 2.31, "ionisation_energy_hse06_eV": 4.2, "electron_affinity_hse06_eV": 1.84, "gap_at_face_eV": 1.31, "empty_surface_states_below_conduction_bottom_eV": 0.11, "tensile_surface_stress_averaged_over_directions_N_per_m": -0.1, "outer_atoms_move_out_from_slab_middle_A": {"Ba": -0.16, "Ag": 0.13}, "moment_within_spheres_of_topmost_atoms_μB": {"U": 1.17}, "their_moment_within_spheres_in_the_crystal_μB": {"U": 1.16}}, "ground_state": {"method": "r²SCAN+rVV10", "program": "dft", "energy_above_hull_meV_per_atom": 0, "magnetic_order": "antiferromagnetic"}, "notes_on_the_results": {"notes": ["Relaxing moves Ag atoms by up to 1.9 Å, so the values are of a face that has rearranged, and may no longer end as it was cut.", "The values leave out spin–orbit coupling, which takes the crystal's gap from 1.42 to 1.23 eV, and can move both band edges.", "The remaining notes are on the crystal's structure and ground state.", "The ground state's band edges weren't searched for again with spin–orbit coupling, so its gap with that may be too wide."]}, "run_times": {"this_property": ["The learned potential PET-OMat, first guess at the structure, which DFT may not use (44 atoms): 14 s on 4 vCPUs (AMD EPYC).", "The learned potential PET-OMat, screening and relaxations of candidate slabs, 4 runs: from 1.7 min (at most 96 atoms, 1 face) to 13 min (at most 200 atoms, 7 faces) on 16 vCPUs (AMD EPYC), summing to 26 min.", "r²SCAN+rVV10 relaxation in a fixed cell, 6 runs (4 k-points, spin-polarised, cell with vacuum): from 87 s (44 atoms, 6 steps) to 18 min (132 atoms, 13 steps) on 16 vCPUs (AMD EPYC), summing to 32 min.", "r²SCAN+rVV10 single point, 11 runs (spin-polarised): from 23 s (44 atoms, 12 k-points) to 8.7 min (132 atoms, 9 k-points, cell with vacuum) on 16 vCPUs, summing to 26 min.", "r²SCAN+rVV10 single point with band energies, 4 runs (spin-polarised): from 24 s (44 atoms, 8 k-points, bands at 1 k-point) to 18 min (132 atoms, 9 k-points, bands at 14 k-points, cell with vacuum) on 16 vCPUs (AMD EPYC), summing to 31 min.", "HSE06 single point with band energies, 2 runs (44 atoms, 4 k-points, bands at 2 k-points, spin-polarised): 12 to 15 min each on 32 vCPUs (AMD EPYC).", "PBEsol+U single point, 2 runs (44 atoms, 4 k-points, spin-polarised): 82 s to 2.0 min each on 4 vCPUs (AMD EPYC).", "PBEsol+U search for the lowest filling of the orbitals (44 atoms, 4 k-points, spin-polarised, light settings): 1.8 min on 4 vCPUs (AMD EPYC).", "HSE06 single point, unfinished (44 atoms, 4 k-points, spin-polarised, cell with vacuum): 10 h on 16 vCPUs (AMD EPYC).", "HSE06 single point (44 atoms, 2 k-points, spin-polarised, cell with vacuum): 30 min on 16 vCPUs (AMD EPYC).", "Together these used 213 vCPU-hours.", "These runs were for 3 cuts of its faces together."]}}